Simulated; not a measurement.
{"material": "amorphous SiO₂/largely crystalline HfO₂ with an oxide layer of 50% Ga and 50% Sn, at 3.6×10¹⁴ cations/cm²", "family": "thinner and thicker dipole layers between amorphous silica and largely crystalline hafnia", "design": {"dopant": "Sn", "codopant": "Ga", "share": 50, "cations": 4}, "added_cations_1e14_per_cm2": {"Ga": 1.81, "Sn": 1.81}, "method": "Learned potentials made this structure. NEP89 quenched the two films, and PET-MAD relaxed them, and then, with every mass set to 25 u, melted the middle of the stack at 5000 K, held it at 3200 K for 4.5 ps, cooled it to 1400 K in 9 ps and then to 100 K, and relaxed it. r²SCAN at 500 eV (PAW, Γ point, dipole correction) then relaxed it for up to 12 steps, towards 0.12 eV/Å. Atoms tagged 0 stayed where the potentials put them, and those tagged 2 moved as one body. The undoped stacks' and crystalline oxides' values were calculated beforehand in the DFT code, with the same PAW files. A threshold shift is the vacuum step of a blank, which is the same stack with a layer of HfO₂, less this stack's. The blank's layer has as many cations as this one. What HSE06 adds to the blank is taken from a blank with eight. No cell was tested for whether bonds still join the silica to the hafnia.", "check_against_measurements": "At this dose the method failed its check. With La, Al and Y, mean shifts from the blank were 0.165 V off, where predicting no shift gives 0.166, though the three came out in the measured order. From the stack with no layer, which wasn't the check's zero, they were 0.05 V off. The measured values were interpolated or scaled from other doses, and the other elements and quantities are unchecked at this one. No measured shift was compared for Ga. No measured shift was compared for Sn.", "limits": "There is no silicon channel, gate metal or fixed charge, and the layer was put at the interface by hand. The potentials have no explicit long-range electrostatics. PET-MAD's energies favour large dipoles more than r²SCAN's do, so it probably exaggerates differences between layers. The slab's free faces can set its gap. The melt's height is fixed by an assumed volume for each oxide, which the added thickness mostly repeats.", "note": "This is one small glass. Its step scatters from glass to glass by 0.6 to 1.2 V, depending on the layer, so only the mean of many is a prediction. A state's shares are as the DFT code divides it among the atoms, and another division would give other shares.", "zero_of_the_shifts": "The blank only adds HfO₂ to HfO₂, which should shift nothing, yet its vacuum step lies 0.21 ± 0.05 V from that of the stack with no layer, for an unknown cause. So the zero of these shifts is unsure by about that much, and those from the blank were mostly more negative than the measured ones.", "threshold_shift_of_all_cells_V": {"mean": 0.028, "standard_error": 0.079, "cells": 119, "mean_from_the_stack_with_no_layer": 0.277}, "r2SCAN": {"vacuum_step_hafnia_less_silica_eV": -1.031, "slab_gap_eV": 3.13, "highest_filled_state_shares": {"O": 0.95, "Si": 0.0, "Hf": 0.05, "Ga": 0.0, "Sn": 0.0}, "lowest_empty_state_shares": {"O": 0.59, "Si": 0.07, "Hf": 0.04, "Ga": 0.1, "Sn": 0.2}, "threshold_shift_V": -0.64, "largest_force_left_eV_per_angstrom": 0.101, "dopants": {"Ga": {"effective_coordination_number": 3.51, "oxygen_bond_angstrom": 1.85, "share_of_its_oxygens_on_Si": 0.57, "share_of_its_oxygens_on_Hf": 0.43}, "Sn": {"effective_coordination_number": 4.43, "oxygen_bond_angstrom": 2.0, "share_of_its_oxygens_on_Si": 0.67, "share_of_its_oxygens_on_Hf": 0.22}}, "Si_O_Si_bridges": 39, "oxygens_on_one_Si": 18, "O_O_bonds": 0}, "structure_from_the_learned_potentials": {"cell_angstrom": [10.5, 10.5, 28.0], "elements": "O Si O O O O O O O O O O O Si Si Si O O Si Si O O O O Si Si O Si Si O Si O Si O O O O Si O Si Si O O O Si O O O O O Si O O O O O O O Si O Si O Si O O Si Si Si Si O O O Hf O O Hf Hf O O O O O O O O O O O O Hf O O O Hf O Hf O O O O O O Hf O Hf O O Hf Hf Hf O O Hf O O O Hf Hf O O O O Hf O Hf Hf O Hf O Hf O Hf O O Hf Hf O O O Hf O O O Hf O Ga O Sn Sn O O O Ga O O", "tags": "01100111000100001100110111110001100100111000001010010110000111100011001111121122222111212221111211212221112211212222112211212122112221122211121211111111111", "positions_angstrom": [[9.02, 7.674, 6.156], [9.205, 9.365, 13.202], [1.794, 9.466, 9.837], [6.569, 7.898, 8.766], [5.704, 0.952, 7.808], [6.986, 0.446, 12.362], [7.926, 8.385, 13.408], [3.708, 3.35, 11.702], [7.184, 9.766, 6.218], [5.627, 4.313, 5.59], [6.888, 3.154, 7.475], [4.028, 5.722, 13.052], [9.786, 10.264, 6.116], [10.114, 6.482, 6.494], [3.222, 9.884, 6.436], [6.782, 3.162, 5.847], [9.656, 5.919, 12.275], [9.1, 0.385, 14.045], [4.653, 4.762, 6.856], [9.652, 3.538, 6.131], [5.844, 6.308, 10.581], [0.666, 7.071, 10.495], [3.261, 10.345, 7.988], [5.372, 2.476, 9.882], [6.192, 3.509, 15.929], [1.973, 7.829, 9.884], [2.759, 1.587, 9.935], [3.964, 2.435, 17.734], [9.175, 4.836, 8.753], [6.327, 1.685, 5.356], [5.993, 0.391, 6.284], [7.278, 10.259, 9.965], [4.075, 2.057, 10.799], [0.166, 2.249, 5.989], [3.303, 5.57, 6.431], [5.554, 6.819, 14.905], [5.41, 5.811, 7.822], [2.508, 6.942, 6.848], [9.306, 9.936, 11.695], [5.494, 10.436, 12.626], [7.738, 8.795, 9.389], [2.224, 7.022, 8.441], [3.272, 8.268, 6.356], [9.987, 6.098, 8.086], [8.67, 9.215, 6.647], [1.891, 0.118, 5.815], [8.302, 7.87, 10.584], [4.352, 3.371, 7.692], [9.77, 2.3, 16.387], [10.084, 5.055, 5.684], [0.534, 0.724, 6.518], [10.067, 4.599, 10.11], [1.067, 7.062, 6.137], [1.658, 5.028, 11.848], [5.356, 8.755, 12.339], [8.748, 9.251, 8.268], [8.274, 3.358, 5.275], [9.363, 3.619, 7.714], [5.638, 2.512, 8.281], [5.153, 0.225, 14.16], [8.111, 0.426, 11.167], [5.482, 4.075, 14.569], [0.289, 5.644, 11.147], [4.597, 10.316, 5.716], [0.81, 0.624, 8.148], [6.348, 6.304, 9.022], [2.917, 4.404, 12.654], [5.465, 5.542, 13.94], [2.168, 0.381, 9.038], [7.698, 5.417, 9.017], [8.82, 1.858, 11.184], [3.143, 7.574, 10.982], [1.264, 2.757, 15.264], [8.554, 7.206, 17.494], [7.062, 8.935, 19.025], [1.952, 0.717, 22.292], [1.821, 4.167, 18.402], [0.165, 8.644, 19.025], [3.701, 7.116, 22.724], [3.701, 9.923, 22.665], [7.2, 9.925, 22.673], [7.203, 1.866, 22.723], [3.702, 4.674, 22.67], [7.318, 3.435, 19.009], [9.326, 4.784, 17.977], [4.95, 3.388, 16.937], [8.942, 4.72, 20.716], [6.004, 6.671, 17.889], [8.951, 7.442, 20.909], [8.951, 0.72, 22.295], [5.45, 9.968, 20.711], [7.143, 4.683, 16.508], [5.164, 9.048, 16.636], [3.823, 10.077, 15.449], [0.373, 3.022, 19.096], [1.952, 5.968, 22.297], [2.492, 9.448, 16.868], [3.087, 8.716, 14.179], [8.941, 9.969, 20.711], [4.518, 0.929, 17.849], [7.2, 4.676, 22.678], [5.451, 4.72, 20.716], [5.453, 0.718, 22.296], [9.207, 5.946, 15.069], [1.904, 8.089, 18.268], [7.692, 9.438, 16.405], [3.702, 1.864, 22.723], [0.203, 3.304, 21.197], [9.094, 2.717, 18.297], [8.896, 9.309, 18.248], [1.949, 4.716, 20.714], [3.598, 3.333, 19.053], [3.704, 8.554, 21.194], [1.953, 2.189, 20.905], [5.452, 7.441, 20.911], [1.949, 9.964, 20.71], [0.94, 9.428, 15.41], [6.67, 7.649, 16.357], [0.2, 9.924, 22.662], [0.203, 7.116, 22.723], [3.745, 8.546, 19.067], [0.873, 7.668, 16.427], [0.202, 8.553, 21.193], [7.789, 3.163, 13.542], [7.202, 3.309, 21.2], [10.232, 6.048, 16.683], [7.203, 7.118, 22.725], [3.703, 3.305, 21.196], [1.658, 6.128, 18.295], [8.398, 0.788, 15.974], [0.204, 1.865, 22.722], [8.95, 5.97, 22.3], [5.454, 2.192, 20.911], [10.093, 10.078, 16.63], [7.415, 5.366, 18.383], [5.453, 5.969, 22.301], [8.952, 2.193, 20.909], [0.201, 4.674, 22.668], [8.393, 0.816, 18.124], [5.252, 9.701, 18.592], [1.006, 4.442, 16.436], [1.952, 7.438, 20.907], [10.414, 3.136, 13.724], [7.201, 8.558, 21.197], [6.852, 5.704, 13.038], [9.11, 2.032, 12.992], [0.072, 8.76, 13.76], [6.965, 7.367, 11.912], [8.851, 4.765, 13.605], [2.491, 2.555, 17.042], [4.46, 0.742, 11.676], [6.894, 2.063, 15.896], [3.646, 7.884, 12.64], [1.997, 0.743, 15.029], [2.537, 3.706, 14.049]]}, "structure_after_r2SCAN": {"cell_angstrom": [10.5, 10.5, 28.0], "elements": "O Si O O O O O O O O O O O Si Si Si O O Si Si O O O O Si Si O Si Si O Si O Si O O O O Si O Si Si O O O Si O O O O O Si O O O O O O O Si O Si O Si O O Si Si Si Si O O O Hf O O Hf Hf O O O O O O O O O O O O Hf O O O Hf O Hf O O O O O O Hf O Hf O O Hf Hf Hf O O Hf O O O Hf Hf O O O O Hf O Hf Hf O Hf O Hf O Hf O O Hf Hf O O O Hf O O O Hf O Ga O Sn Sn O O O Ga O O", "tags": "01100111000100001100110111110001100100111000001010010110000111100011001111121122222111212221111211212221112211212222112211212122112221122211121211111111111", "positions_angstrom": [[9.02, 7.674, 6.156], [9.079, 9.35, 13.175], [1.794, 9.455, 9.833], [6.569, 7.898, 8.766], [5.704, 0.952, 7.808], [6.83, 0.367, 12.375], [7.803, 8.373, 13.375], [3.617, 3.327, 11.715], [7.184, 9.766, 6.218], [5.627, 4.313, 5.59], [6.888, 3.154, 7.475], [3.882, 5.658, 13.07], [9.786, 10.264, 6.116], [10.114, 6.482, 6.494], [3.222, 9.884, 6.436], [6.782, 3.162, 5.847], [9.53, 5.896, 12.253], [8.933, 0.339, 14.059], [4.653, 4.762, 6.856], [9.652, 3.538, 6.131], [5.806, 6.285, 10.561], [0.612, 7.059, 10.492], [3.261, 10.345, 7.988], [5.34, 2.468, 9.887], [5.987, 3.418, 15.925], [1.936, 7.811, 9.887], [2.728, 1.611, 9.905], [3.722, 2.331, 17.716], [9.175, 4.836, 8.753], [6.327, 1.685, 5.356], [5.993, 0.391, 6.284], [7.208, 10.26, 9.935], [4.029, 2.058, 10.797], [0.166, 2.249, 5.989], [3.303, 5.57, 6.431], [5.374, 6.742, 14.928], [5.41, 5.811, 7.822], [2.508, 6.942, 6.848], [9.193, 9.982, 11.694], [5.328, 10.381, 12.647], [7.724, 8.806, 9.394], [2.224, 7.022, 8.441], [3.272, 8.268, 6.356], [9.987, 6.098, 8.086], [8.67, 9.215, 6.647], [1.891, 0.118, 5.815], [8.24, 7.886, 10.616], [4.352, 3.371, 7.692], [9.559, 2.135, 16.388], [10.084, 5.055, 5.684], [0.534, 0.724, 6.518], [10.041, 4.58, 10.109], [1.067, 7.062, 6.137], [1.544, 5.005, 11.888], [5.209, 8.71, 12.356], [8.748, 9.251, 8.268], [8.274, 3.358, 5.275], [9.363, 3.619, 7.714], [5.638, 2.512, 8.281], [4.932, 0.148, 14.174], [7.957, 0.431, 11.182], [5.308, 4.012, 14.559], [0.209, 5.642, 11.162], [4.597, 10.316, 5.716], [0.81, 0.624, 8.148], [6.348, 6.304, 9.022], [2.787, 4.34, 12.682], [5.324, 5.483, 13.942], [2.168, 0.381, 9.038], [7.698, 5.417, 9.017], [8.598, 1.89, 11.229], [3.082, 7.516, 10.996], [1.044, 2.664, 15.262], [8.3, 7.069, 17.55], [6.759, 8.792, 19.009], [1.656, 0.523, 22.298], [1.546, 4.029, 18.415], [-0.113, 8.482, 19.036], [3.404, 6.922, 22.73], [3.404, 9.729, 22.671], [6.903, 9.731, 22.678], [6.906, 1.672, 22.729], [3.405, 4.48, 22.676], [7.047, 3.27, 19.002], [9.071, 4.639, 18.003], [4.718, 3.262, 16.906], [8.645, 4.526, 20.722], [5.741, 6.496, 17.966], [8.654, 7.248, 20.915], [8.654, 0.526, 22.301], [5.153, 9.774, 20.717], [6.917, 4.587, 16.539], [4.908, 8.909, 16.678], [3.61, 9.958, 15.473], [0.107, 2.86, 19.096], [1.655, 5.774, 22.303], [2.26, 9.322, 16.88], [2.9, 8.604, 14.196], [8.644, 9.775, 20.717], [4.24, 0.806, 17.812], [6.903, 4.482, 22.684], [5.154, 4.526, 20.722], [5.156, 0.525, 22.302], [9.009, 5.888, 15.092], [1.63, 7.955, 18.269], [7.436, 9.299, 16.407], [3.405, 1.67, 22.728], [-0.094, 3.111, 21.203], [8.84, 2.576, 18.274], [8.62, 9.175, 18.283], [1.652, 4.522, 20.72], [3.334, 3.18, 19.057], [3.407, 8.36, 21.2], [1.656, 1.996, 20.911], [5.155, 7.247, 20.917], [1.652, 9.771, 20.715], [0.711, 9.341, 15.448], [6.418, 7.512, 16.458], [-0.097, 9.73, 22.668], [-0.094, 6.922, 22.728], [3.465, 8.394, 19.077], [0.643, 7.548, 16.43], [-0.094, 8.359, 21.199], [7.595, 3.177, 13.554], [6.905, 3.116, 21.206], [9.988, 5.939, 16.741], [6.906, 6.924, 22.731], [3.406, 3.111, 21.202], [1.32, 5.99, 18.318], [8.16, 0.635, 15.982], [-0.093, 1.671, 22.728], [8.654, 5.776, 22.306], [5.157, 1.998, 20.917], [9.829, 9.912, 16.655], [7.173, 5.217, 18.454], [5.156, 5.775, 22.306], [8.655, 1.999, 20.914], [-0.096, 4.48, 22.674], [8.139, 0.676, 18.121], [4.952, 9.582, 18.616], [0.733, 4.318, 16.442], [1.655, 7.245, 20.913], [10.208, 3.121, 13.738], [6.904, 8.365, 21.203], [6.704, 5.695, 13.045], [8.891, 2.007, 13.043], [-0.071, 8.72, 13.735], [6.856, 7.361, 11.908], [8.702, 4.749, 13.586], [2.253, 2.474, 17.027], [4.353, 0.722, 11.666], [6.708, 1.979, 15.878], [3.513, 7.804, 12.676], [1.774, 0.642, 15.059], [2.356, 3.612, 14.048]]}, "run_times": ["melt and quench of 2 cells with the learned potential PET-MAD, 64 runs (155 atoms): 1,915 to 4,981 s each on 4 vCPUs (AMD EPYC, Intel Xeon).", "r²SCAN relaxation, 128 runs (155 atoms): 108 to 999 s each on 16 vCPUs (AMD EPYC, Intel Xeon).", "HSE06 single point, 4 runs (155 atoms): 549 to 798 s each on 16 vCPUs (AMD EPYC, Intel Xeon)."]}